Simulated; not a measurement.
{"formula": "Bi2SeCl2", "space_group": "C2/m", "property": "orbital make-up of the electronic states", "method": {"name": "r²SCAN+rVV10, with Löwdin's projections of the states", "program": "our DFT code", "known_error": "In our tests on 61 crystals, our DFT code and VASP agreed within 0.05 eV on a centre and 1 point on a share nine times in ten, but another choice of orbitals often changes a share by 10 to 60% of itself, and typically moves a centre by 0.1 eV, or by 0.3 for an early metal's d and 0.7 for a metal's p."}, "notes": ["Our DFT code projects the states on free atoms' orbitals, made orthogonal by Löwdin's method, and our own script averages over energy, so counts and shares are approximate.", "A shell's centre is the mean energy of the middle 80% of its filled states, over all its element's atoms, and its marks are the means around their 10% and 90% points. Its count includes its share of the bonds, so a formally empty shell has one too.", "Energies are from the valence-band top, and states are counted down to −17 eV. A shell may have gaps between its marks, so its centre is a mean and needn't be a level. Weight in a distant band can pull a mark far out, and the centre too.", "The shares of the highest filled and the lowest empty state are means over any states that are degenerate with them. Those within 0.3 eV can differ, since a flatter band nearby can outweigh that state.", "The rest of the states lies in shells that aren't named, such as most elements' outer s, or in no orbital, as between the atoms.", "These states are calculated without spin–orbit coupling, which would split Bi 6p and Se 4p, and could mix or swap the make-up of the band edges.", "The remaining notes are on the crystal's structure and ground state.", "Without spin–orbit coupling, the gap in r²SCAN+rVV10 of a compound of Pb, Bi or Po can be far wider than the real one, as it is in PbTe and Bi₂Te₃.", "With spin–orbit coupling a gap in r²SCAN+rVV10 is usually too narrow, so it needn't be nearer the real one than the gap without."], "structure": {"cell": {"a": 17.085, "b": 4.255, "c": 8.63, "beta": 104.65}, "sites": [["Bi", "4i", 0.1264, 0, 0.4564], ["Bi", "4i", 0.3165, 0, 0.0555], ["Se", "4i", 0.2822, 0, 0.3553], ["Cl", "4i", 0.0499, 0, 0.6982], ["Cl", "4i", 0.3958, 0, 0.7817]], "relaxed_in": "r²SCAN+rVV10", "starting_structure": "a calculated one from the Alexandria database"}, "values": {"filled_shells": {"Bi 6s": {"electrons_per_atom": 2.0, "centre_eV": -10.51, "lower_mark_eV": -13.1, "upper_mark_eV": -5.0}, "Bi 6p": {"electrons_per_atom": 2.4, "centre_eV": null, "lower_mark_eV": null, "upper_mark_eV": -0.6}, "Se 4p": {"electrons_per_atom": 4.5, "centre_eV": -3.0, "lower_mark_eV": -6.2, "upper_mark_eV": -1.7}, "Cl 3p": {"electrons_per_atom": 5.5, "centre_eV": -3.43, "lower_mark_eV": -5.0, "upper_mark_eV": -2.1}}, "shares_within_0.3_eV_of_the_valence_band_top_percent": {"Bi 6p": 75, "Cl 3p": 12, "Bi 6s": 6, "Se 4p": 5, "the rest": 2}, "shares_within_0.3_eV_of_the_conduction_band_bottom_percent": {"Bi 6p": 70, "Cl 3p": 8, "Se 4p": 7, "Bi 6s": 1, "the rest": 15}, "shares_of_the_highest_filled_state_percent": {"Bi 6p": 66, "Cl 3p": 16, "Bi 6s": 9, "Se 4p": 8, "the rest": 2}, "shares_of_the_lowest_empty_state_percent": {"Bi 6p": 70, "Se 4p": 8, "Cl 3p": 6, "Bi 6s": 1, "the rest": 16}}, "ground_state": {"method": "r²SCAN+rVV10", "program": "our DFT code", "energy_above_hull_meV_per_atom": 47, "magnetic_order": "none"}, "notes_on_the_results": {"notes": ["Part of Bi 6p lies far down, among the s bands, which pull its lower mark down to −10.4 eV, and can pull its centre too, which comes out at −3.50 eV, so neither is given as a value.", "The remaining notes are on the crystal's structure and ground state.", "Spin–orbit coupling takes the ground state's density of states at the Fermi level from 0.00 to 0.02 per eV per atom."]}, "run_times": {"this_property": ["Our DFT code, r²SCAN+rVV10 single point with density of states (10 atoms, 108 k-points, 1,372-point k-mesh for the density of states): 56 s on 16 vCPUs (Intel Xeon)."]}}